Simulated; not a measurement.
{"formula": "Sc3Pd2Au3", "space_group": "P-62m", "property": "optical response and colour of a metal", "method": {"name": "r²SCAN", "program": "dft", "known_error": "In our tests on 21 metals, its reflectance near 633 nm missed the measured one by 4 percentage points in the median, but by 19 to 28 in copper, TiN and AuAl₂, and in an earlier test by 38 in VN."}, "notes": ["The spectrum is that of independent particles, without local fields or spin–orbit coupling. The free electrons' damping isn't calculated, but taken as 0.1 eV. The transitions between bands are smeared by 0.1 eV, and their lifetimes, which would smooth peaks and dips, are left out.", "A reflectance is a flat surface's at normal incidence, and the colour is that of its mirror reflection in daylight. They and ε are means over polarisations. The film is free-standing and has that mean ε, and the sunlight is AM1.5G. The sphere is far smaller than the wavelength, and a value for a range is a mean over photon energy.", "r²SCAN puts the filled d bands of Au too high, so any transitions from them begin too low, in a true metal by some tenths of an eV.", "The lowest plasmon is taken as the first energy at which ε₁ rises through zero with an ε₂ under 2, or under 5 if that zero is sharp. The strongest peak of energy loss can lie far higher. Over 8 eV ε₁ often grazes zero, so the plasmon can be many eV wide, and another zero could have counted. Its energy hasn't been tested against measurement."], "structure": {"cell": {"a": 7.169, "c": 3.297}, "sites": [["Sc", "3f", 0.4012, 0, 0], ["Pd", "2d", "1/3", "2/3", 0.5], ["Au", "3g", 0.7676, 0, 0.5]], "relaxed_in": "r²SCAN", "starting_structure": "a calculated one from the Alexandria database"}, "values": {"unscreened_plasma_energy_of_free_electrons_eV": 3.56, "least_unscreened_plasma_energy_over_polarisations_eV": 3.16, "polarisation_of_plasmon_and_onset": "along c", "lowest_plasmon_eV": 11.0, "interband_onset_eV": null, "reflectance_percent": {"450 nm": 46, "550 nm": 51, "633 nm": 50, "650 nm": 52}, "permittivity_at_633_nm": {"ε1": -1.7, "ε2": 14}, "interband_ε2": {"0.5 eV": 84, "0.75 eV": 43, "1 eV": 33, "1.25 eV": 29, "1.5 eV": 21, "2 eV": 14, "3 eV": 11, "5 eV": 9.1}, "plasmonic_quality_−ε1/ε2_at_633_nm": 0.13, "colour_CIELAB": {"L*": 76, "a*": -2, "b*": 4, "C*": 5}, "sunlight_absorbed_by_an_opaque_piece_percent": 42, "daylight_through_a_10_nm_film_percent": 30, "width_of_hyperbolic_range_eV": 0.0, "absorption_of_a_small_sphere_in_water_um2_per_um3": {"400 to 700 nm": 20, "700 to 1350 nm": 6.0}, "mean_interband_ε2_from_800_to_2500_nm": 39}, "ground_state": {"method": "r²SCAN", "program": "dft", "energy_above_hull_meV_per_atom": 39, "magnetic_order": "none"}, "notes_on_the_results": {"notes": ["The free electrons' plasma energy is 3.56 eV (3.2 across c and 4.3 along c). The plasmon is given for light polarised along c, where the crystal conducts best. That polarisation's ε₁ first rises through zero at 1.91 eV, but with an ε₂ of 12 that is too damped to count as a plasmon. The lowest zero that is sharp, or has little loss, is the plasmon at 11.00 eV.", "For light polarised along c, the ε₂ of the transitions between bands is already over 1 at 0.3 eV, the lowest energy that is looked at, so no onset is given. A clear window, in which it stays under 1 just above the plasmon, is looked for only where the plasmon lies under 5 eV.", "At 633 nm, by axis, ε is −3.4 + 15i across c and 1.7 + 12i along c. Depending on the polarisation, it reflects 54% across c and 43% along c, a contrast of 11 points.", "The absorption of a small sphere of it in water has no strong, clear peak between 0.5 and 5 eV, but rises to 54 μm² per μm³ by 5 eV. The sphere's plasmon needs ε₁ near −3.5 and a small ε₂.", "From 3.16 eV to 4.89 eV, ε₁ is negative for one polarisation and positive for another, and that is the widest of several such stretches. But to count as hyperbolic it has to be larger in size than ε₂ in both, and no such range is 0.05 eV wide. Within that stretch it comes nearest at 3.40 eV, where ε is 2.6 + 8.2i across c and −3.4 + 12i along c."]}, "run_times": {"this_property": ["r²SCAN single point with independent-particle optics (8 atoms, 468 k-points, 134 bands, k·p interpolation between the k-points): 97 s on 4 vCPUs (AMD EPYC)."]}}